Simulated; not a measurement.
{"formula": "ZnPo", "space_group": "F-43m", "property": "Raman spectrum", "method": {"name": "harmonic modes at Γ, from force constants by displacements in r²SCAN+rVV10, and Born charges and Raman tensors by perturbation theory in r²SCAN, with Placzek's formula for a powder's areas at 532 nm and 300 K, off resonance", "program": "The DFT code, with our own scripts for the modes, their symmetries and their areas", "known_error": "In our tests on 40 insulators, half of 110 measured Raman lines were met within 1.4%, and nine in ten within 7%."}, "notes": ["The vibrations are calculated without spin–orbit coupling, which can shift them with such heavy atoms.", "Stability away from Γ wasn't calculated.", "The remaining notes are on the crystal's structure and ground state.", "Nearly all the compounds of Po from which the hull is built are copies of like elements' compounds, so a missing competing phase is likelier than usual.", "Without spin–orbit coupling, the gap in r²SCAN+rVV10 of a compound of Pb, Bi or Po can be far wider than the real one, as it is in PbTe and Bi₂Te₃.", "With spin–orbit coupling a gap in r²SCAN+rVV10 is usually too narrow, so it needn't be nearer the real one than the gap without."], "caution": "Some of these results are doubtful; see the notes after them.", "values": {"lines_allowed_by_symmetry": 1, "strongest_line_cm-1": 161, "strongest_line_percent_of_area": null, "strongest_line_efficiency_1e-9_per_cm_per_sr": null, "total_efficiency_1e-9_per_cm_per_sr": null, "lines": [{"frequency_cm-1": 161, "symmetry": "T2", "area_percent_of_strongest": null, "kinetic_energy_and_motion": "Zn 76%, Po 24%"}], "optical_modes_by_where_symmetry_allows_them": {"Raman and infrared": "T2"}, "mean_electronic_permittivity": null}, "structure": {"cell": {"a": 6.288}, "sites": [["Zn", "4a", 0, 0, 0], ["Po", "4c", 0.25, 0.25, 0.25]], "relaxed_in": "r²SCAN+rVV10", "starting_structure": "a measured one from the Crystallography Open Database"}, "ground_state": {"method": "r²SCAN+rVV10", "program": "dft", "energy_above_hull_meV_per_atom": 0, "magnetic_order": "none"}, "notes_on_the_results": {"notes": ["In r²SCAN+rVV10 the crystal has almost no gap, so any laser would be in resonance.", "In r²SCAN+rVV10 the least direct gap is only 0.17 eV, under our limit of 0.3 eV, below which the response to a field may not be converged.", "In r²SCAN+rVV10 the least direct gap is only 0.17 eV, under our limit of 0.7 eV, below which a response of third order depends strongly on the gap, and may not be converged. So the lines' areas, the permittivity and any longitudinal frequency are unsettled, and nothing that rests on them counts as a value.", "By the unsettled areas, the line of largest area, at 161 cm⁻¹ and of symmetry T2, has an efficiency of 46714 × 10⁻⁹ per cm and steradian.", "With a least direct gap of only 0.17 eV in r²SCAN+rVV10, the Raman strengths are rough, and in our test a gap of 1.2 eV gave ZnO the wrong strongest line. They grow fast as a gap narrows, so any error in the gap shows in them, and a laser of 2.33 eV that is near the real gap, or above it, gives other strengths, by resonance.", "Polar modes are given at their transverse frequencies, with only the Raman area that is scattered within about 15 cm⁻¹ of those. Their longitudinal and oblique waves scatter at other frequencies, up to 180 cm⁻¹, and are left out of the lines, the total and the shares.", "Spin–orbit coupling, which this spectrum leaves out, closes the crystal's calculated gap, and if it closes the real one these values don't hold."]}, "run_times": {"this_property": ["r²SCAN+rVV10 finite-difference Γ-point phonons with their ground state (2 atoms, 9×9×9 k-mesh): 26 s on 4 vCPUs (AMD EPYC 9R45).", "r²SCAN DFPT permittivity and Born charges with their ground state (2 atoms, 9×9×9 k-mesh, 12×12×12 non-uniform k-mesh for the field's response in a reduced basis): 1.7 min on 4 vCPUs (Intel Xeon 6975P-C).", "r²SCAN DFPT Raman tensors and χ⁽²⁾ with their ground state (2 atoms, 5×5×5 k-mesh, 8×8×8 non-uniform k-mesh for the field's response in a reduced basis): 78 s on 16 vCPUs (AMD EPYC).", "Together these used 29 vCPU-minutes."]}}